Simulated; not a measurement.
{"step": "cyclo[CH(SiI2)CHCHCHCH]* → (Cp)* + SiI2*", "abbreviations": {"Cp": "cyclopentadienyl, C5H5"}, "face": "δ-Ni₂Si(100)", "about": "Part of a network of reactions for the thermal atomic layer deposition of Ni2Si on itself. The slab was cut from the crystal at rev-vdW-DF2's lattice (a = 5.016, b = 3.715, c = 7.040 Å), and is 6.9 Å thick, with its lowest 44% of atoms held and Ni outermost. In rev-vdW-DF2 it had the lowest surface energy, by only 1 to 3%, of 57 endings of 9 low-index faces that aren't polar, each in its smallest cell, at chemical potentials midway between those of the film's equilibria with its two neighbouring solids. In rev-vdW-DF2's tests of this slab with Cl, CO and an adatom, a finer k-mesh than the energies' moved an energy of adsorption by up to 0.007 eV (0.5%), a wider cell (where the site was the same) by 0.009 eV (0.7%), and more held layers by 0.07 eV (5.0%), where the percentages are of those energies' mean size. The film is taken to be this form of the crystal, though it may grow in another, or be amorphous.", "method": "Plane-wave PAW DFT in our DFT code. rev-vdW-DF2 made the structures and vibrations, from starts that learned potentials proposed, and r²SCAN+rVV10, optB88-vdW and RPBE are single points on those structures. optB88-vdW is close kin to rev-vdW-DF2, so their agreement shows little, and RPBE has no dispersion, so it binds large fragments too weakly. A star marks what is adsorbed. Each fragment is alone in its cell on a clean face, where a film that grows is crowded and rough. Energies are electronic, with no zero-point energy unless they say so. The slab is Ni48Si24, with its lowest 32 atoms held, in a cell of 1.05 nm² by 22.5 Å, with a dipole correction. Its k-mesh is 2×2 shifted for structures and 3×3 for energies, which are extrapolated from a Gaussian smearing of 0.2 eV. Each energy had a search for lower electronic states. rev-vdW-DF2's also tested for a magnet, and the other methods have spin only where it found one. Wavenumbers are with the slab held still, so by the reduced mass the stretch of a bond to one of its atoms is too low, by up to about half where that atom is much the lighter. Reactants and products are each at their lowest found, and apart, from runs that aren't among those timed here. Atoms count as bonded within 1.22 times the sum of their covalent radii plus 0.1 Å, and hollows of different stacking aren't told apart.", "search": "The learned potential PET-MAD began 18 scans and 40 guesses with the bonds half made, and refined the lowest, which it also tried at 24 other places. Another learned potential climbed from 32 copies of the lowest tops. DFT tried 3 of the lowest paths, and a lower one may exist. Moves between sites and conformers are taken to be faster than the step. One calculator jumped between all these structures, which is the likely cause of any warning on its trajectory's energy.", "known_errors": ["Against 15 barriers of small molecules on Ru, Rh, Ir and NiAl, derived from measurements (three are those of functionals that match molecular beams, one of them RPBE), the mean absolute error was 0.41 eV (46% of the mean size) in rev-vdW-DF2, 0.50 (55%) in r²SCAN+rVV10, 0.35 (39%) in optB88-vdW and 0.16 (18%) in RPBE. On average rev-vdW-DF2 put the 7 from the gas 0.56 eV (77%) too low, the 5 splittings on the surface 0.29 eV (31%) too low and the 3 recombinations 0.28 eV (22%) too high. In rev-vdW-DF2, 29 differences between them of over 0.2 eV (0.87 on average) were 58% off, and 86% had the right sign. So rev-vdW-DF2 missed our pass mark (0.2 eV and 25%, with differences under 50% off and 85% right in sign). RPBE met it. Trends between faces are barely tested. No measured case had a halogen, a precursor or a large ligand, or was on Mo or a silicide.", "A random 162 steps were searched again on PET-MAD alone, about three times as hard and from another seed. In rev-vdW-DF2 its top was over 0.1 eV lower (about 14% of a typical barrier) in 24, and that much higher in 11. Only 10 of the lower ones were converged saddles that lead to the products, and those were at most 0.5 eV lower.", "As a test of the program alone, VASP made r²SCAN+rVV10 single points on the same structures for 1099 steps of smaller fragments without spin. Its barriers differed from our DFT code's by a mean 0.004 eV (0.6% of their mean size), and by at most 0.03."], "outcome": "The top is a saddle that was converged on DFT's forces, with a negative curvature along its mode. DFT relaxations from its two sides gave the structures before and after it. Those could stop at 0.05 eV/Å, so either may be a shelf and no true minimum.", "top_above_the_reactants_eV": {"rev-vdW-DF2": 1.37, "r²SCAN+rVV10": 1.68, "optB88-vdW": 1.15, "RPBE": 1.29, "range": "0.53 eV, 39% of their mean size (0.53 eV without RPBE)"}, "reaction_energy_eV": {"rev-vdW-DF2": 0.04, "r²SCAN+rVV10": 0.26, "optB88-vdW": 0.01, "RPBE": 0.1, "range": "0.25 eV, 244% of their mean size (0.25 eV without RPBE)", "signs": "too near zero to tell"}, "rates": {"about": "By transition-state theory, at kT/h over the highest in free energy of the top and the two sides, with no tunnelling, diffusion or count of equivalent paths. Where two fragments meet, a constant is per site, and is to be multiplied by both coverages. The adsorbate's atoms vibrate harmonically on a rigid slab, with imaginary modes and those under 50 cm⁻¹ raised to that, which understates the entropy of what is loosely bound.", "°C": [200, 300, 400], "forward": {"rev-vdW-DF2_zero_point_change_to_the_top_eV": -0.05, "rev-vdW-DF2_prefactor_over_the_top_at_300_°C_per_s": "8.8e+13", "log10_rate_constant_per_s": {"rev-vdW-DF2": [-0.2, 2.4, 4.2], "r²SCAN+rVV10": [-3.5, -0.4, 1.8], "optB88-vdW": [2.1, 4.3, 5.8], "RPBE": [0.6, 3.0, 4.7], "range": [5.6, 4.7, 4.0], "range_without_RPBE": [5.6, 4.7, 4.0]}}, "backward": {"rev-vdW-DF2_zero_point_change_to_the_top_eV": 0.0, "rev-vdW-DF2_prefactor_over_the_top_at_300_°C_per_s": "3.5e+12", "log10_rate_constant_per_s": {"rev-vdW-DF2": [-1.7, 0.8, 2.6], "r²SCAN+rVV10": [-2.6, 0.0, 1.9], "optB88-vdW": [0.4, 2.5, 4.0], "RPBE": [-0.2, 2.1, 3.6], "range": [3.0, 2.5, 2.1], "range_without_RPBE": [3.0, 2.5, 2.1]}}}, "in_rev-vdW-DF2": {"apart": {"cyclo[CH(SiI2)CHCHCHCH]*": "I to 1 Ni (×2); Si to 3 Ni and 2 Si; C to 1 Ni (×4)", "(Cp)*": "C to 1 Ni (×5)", "SiI2*": "I to 2 Ni (×2); Si to 2 Ni and 1 Si"}, "along_the_path": {"before": {"eV_against_the_top_on_the_structures_mesh": -0.51, "parting_Si2–C4_Å": 1.95, "bonded": "I to 1 Ni (×2); Si to 1 Ni and 1 Si; C to 1 Ni (×2)"}, "top": {"eV_against_the_top_on_the_structures_mesh": 0.0, "parting_Si2–C4_Å": 2.61, "bonded": "I to 1 Ni (×2); Si to 1 Ni and 1 Si; C to 1 Ni (×3)"}, "after": {"eV_against_the_top_on_the_structures_mesh": -0.38, "parting_Si2–C4_Å": 3.58, "bonded": "I to 1 Ni (×2); Si to 2 Ni; C to 1 Ni (×3)"}}, "at_the_top": {"bonds_to_the_slab_Å": {"I1–Ni(s)": [2.61], "Si2–Ni(s)": [2.16], "Si2–Si(s)": [2.92], "I3–Ni(s)": [2.66], "C6–Ni(s)": [2.23], "C8–Ni(s)": [2.09], "C10–Ni(s)": [2.18]}, "own_bonds_Å": {"I1–Si2": 2.69, "Si2–I3": 2.77, "C4–C6": 1.46, "C6–C8": 1.42, "C8–C10": 1.48, "C4–C12": 1.42, "C10–C12": 1.41}, "bader_charge_e": -0.15, "bader_charges_e": {"I1": -0.33, "Si2": 0.77, "I3": -0.31, "C4": -0.14, "C6": -0.11, "C8": -0.12, "C10": -0.14, "C12": -0.03}, "work_function_eV": {"clean": 4.95, "with_it": 4.49}, "d_band_centre_of_the_bonded_atoms_when_clean_eV": -1.45, "largest_move_of_a_slab_atom_Å": 0.37, "wavenumbers_cm-1": "168i 28 42 46 67 81 84 98 132 143 158 201 213 278 315 572 583 608 704 734 770 785 828 852 930 963 1023 1024 1053 1211 1281 1296 1368 1375 2850 3061 3085 3111 3117", "structure_Å": "I1 0.00 0.00 2.65; Si2 1.99 1.36 1.46; I3 4.06 -0.34 2.16; C4 2.61 3.62 2.62; H5 2.46 2.89 3.42; C6 3.95 4.09 2.27; H7 4.87 3.60 2.60; C8 3.84 5.46 1.91; H9 4.63 6.20 2.06; C10 2.41 5.81 1.90; H11 2.05 6.85 2.09; C12 1.70 4.68 2.37; H13 0.63 4.65 2.56; Ni(s) -0.21 -0.56 0.12; Si(s) 3.08 2.93 -0.75; Ni(s) 1.52 1.25 -0.64; Ni(s) 4.19 -1.30 -0.32; Ni(s) 4.48 4.53 0.14; Ni(s) 1.91 6.91 0.09"}}, "doubts": ["Some of these results are doubtful; see the notes after them."], "notes_on_the_results": {"doubts": ["SiI2* is 0.12 eV higher in rev-vdW-DF2 in the lowest pose found with no bond past the usual limit."]}, "run_times": ["a search for a fragment's poses with the learned potential PET-MAD (85 atoms): 629 s on 16 vCPUs (AMD EPYC).", "a search for a step's saddles with the learned potential PET-MAD (85 atoms): 1,010 s on 16 vCPUs (AMD EPYC).", "rev-vdW-DF2 search for a saddle and its ends in our DFT code, with the learned potential PET-MAD choosing the steps, 2 runs (85 atoms): 791 to 997 s each on 16 vCPUs (AMD EPYC, Intel Xeon).", "rev-vdW-DF2 relaxation of a slab in our DFT code (72 atoms): 23 s on 16 vCPUs (AMD EPYC).", "rev-vdW-DF2 single point on a slab in our DFT code, with a search for lower electronic states, 3 runs (72 to 85 atoms): 21 to 294 s each on 16 vCPUs (AMD EPYC).", "r²SCAN+rVV10 single point on a slab in our DFT code, with a search for lower electronic states, 2 runs (72 to 85 atoms): 89 to 195 s each on 16 vCPUs (AMD EPYC, Intel Xeon).", "optB88-vdW single point on a slab in our DFT code, with a search for lower electronic states, 2 runs (72 to 85 atoms): 32 to 49 s each on 16 vCPUs (AMD EPYC).", "RPBE single point on a slab in our DFT code, with a search for lower electronic states, 2 runs (72 to 85 atoms): 26 to 35 s each on 16 vCPUs (AMD EPYC).", "searches for saddles and their ends with a learned potential, and not DFT (85 atoms): 23 s on one shared H100.", "rev-vdW-DF2 force constants of an adsorbate by finite differences in our DFT code, 3 runs (85 atoms): 312 to 836 s each on 16 vCPUs (AMD EPYC, Intel Xeon)."]}